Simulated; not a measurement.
{"formula": "Ag2PbMnBr8", "space_group": "P2/m", "property": "orbital make-up of the electronic states", "method": {"name": "r²SCAN+U+rVV10 (U = 1.7 eV on Mn), with Löwdin's projections of the states", "program": "our DFT code", "known_error": "In our tests on eleven compounds of Cr to Ni, VASP's U, which acts on other orbitals than our DFT code's, gave the d states 1 to 9 points more of the valence edge, in one made the lowest empty state another band's, and moved the d states' centre up by up to 0.4 eV and the anion's p down by up to 0.6 in the five where those were compared, while another choice of orbitals often changes a share by 10 to 60% of itself."}, "notes": ["Our DFT code projects the states on free atoms' orbitals, made orthogonal by Löwdin's method, and our own script averages over energy, so counts and shares are approximate.", "A shell's centre is the mean energy of the middle 80% of its filled states, over all its element's atoms, and its marks are the means around their 10% and 90% points. Its count includes its share of the bonds, so a formally empty shell has one too.", "Energies are from the Fermi level, and states are counted down to −12 eV, or −17 for Pb 6s, Pb 6p and Br 4p. A shell may have gaps between its marks, so its centre is a mean and needn't be a level. Weight in a distant band can pull a mark far out, and the centre too.", "The U lowers the filled states of the shell that it acts on and raises the empty ones, so these figures depend on its size.", "Densities of states are of both spins, and are converged to about 5%, except beside narrow peaks and in dips. Those at the Fermi level are averaged over about 0.1 eV, so beside a steep edge they take in its tail.", "The rest of the states lies in shells that aren't named, such as most elements' outer s, or in no orbital, as between the atoms. Most metals' empty p shells aren't projected on, so their neighbours' counts and shares take in part of that weight.", "These states are calculated without spin–orbit coupling, which would split Br 4p and Pb 6p.", "The remaining notes are on the crystal's structure and ground state.", "r²SCAN+U+rVV10 can choose the wrong magnetic order, or give one to a crystal that really has none."], "caution": "The crystal's structure or ground state is in some doubt; see the notes after the results.", "values": {"filled_shells": {"Ag 4d": {"electrons_per_atom": 9.7, "centre_eV": -3.1, "lower_mark_eV": -4.3, "upper_mark_eV": -1.3}, "Pb 6s": {"electrons_per_atom": 1.9, "centre_eV": -6.82, "lower_mark_eV": -8.7, "upper_mark_eV": -0.7}, "Pb 6p": {"electrons_per_atom": 1.5, "centre_eV": null, "lower_mark_eV": null, "upper_mark_eV": -1.9}, "Mn 3d": {"electrons_per_atom": 5.2, "centre_eV": -3.5, "lower_mark_eV": -4.3, "upper_mark_eV": -1.3}, "Br 4p": {"electrons_per_atom": 5.4, "centre_eV": -2.28, "lower_mark_eV": -4.2, "upper_mark_eV": -0.5}}, "states_at_the_fermi_level_per_eV_per_atom": 0.58, "mean_states_per_eV_per_atom_in_ranges_from_the_fermi_level": {"−1.5 to 0 eV": 0.85, "−0.3 to 0 eV": 0.77, "0 to 0.3 eV": 0.51, "0 to 1.5 eV": 0.11}, "shares_at_the_fermi_level_percent": {"Br 4p": 73, "Ag 4d": 14, "Pb 6s": 6, "Mn 3d": 5, "the rest": 1}, "states_at_the_fermi_level_per_eV_per_atom_of_its_element": {"Ag 4d": 0.5, "Pb 6s": 0.44, "Pb 6p": 0.014, "Mn 3d": 0.32, "Br 4p": 0.64}}, "structure": {"cell": {"a": 6.767, "b": 7.913, "c": 7.03, "beta": 114.58}, "sites": [["Ag", "2i", 0, 0.2543, 0], ["Pb", "1c", 0, 0, 0.5], ["Mn", "1f", 0, 0.5, 0.5], ["Br", "2m", 0.2522, 0, 0.2335], ["Br", "2n", 0.2335, 0.5, 0.2589], ["Br", "4o", 0.2712, 0.2739, 0.7497]], "relaxed_in": "r²SCAN+U+rVV10 (U = 1.7 eV on Mn)", "starting_structure": "a calculated one from the Alexandria database"}, "ground_state": {"method": "r²SCAN+U+rVV10", "program": "our DFT code", "energy_above_hull_meV_per_atom": 48, "magnetic_order": "ferromagnetic"}, "notes_on_the_results": {"notes": ["Part of Pb 6p lies far down, among the s bands, which pull its lower mark down to −14.5 eV, and can pull its centre too, which comes out at −4.66 eV, so neither is given as a value.", "Within 1.5 eV of the Fermi level the density of states, per eV and atom and averaged over about 0.1 eV, is highest (1.43) at the lower end of that range. Within 1.5 eV of the Fermi level it is lowest (0.000) at the upper end of that range.", "The remaining notes are on the crystal's structure and ground state.", "The crystal's relaxation moved far from the starting structure.", "The electrons with a U may settle in several states, and this is the lowest that a search found in this cell.", "The crystal comes out as a metal with its U, which suits insulators: a U favours moments, and an order of charges or orbitals that would open a gap can be missed."]}, "run_times": {"this_property": ["Our DFT code, r²SCAN+U+rVV10 single point with density of states (12 atoms, 180 k-points, 1,089-point k-mesh for the density of states, spin-polarised): 72 s on 16 vCPUs (AMD EPYC)."]}}